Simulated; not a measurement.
{"formula": "Sr5Pd2In", "space_group": "I4/mcm", "property": "plasma frequency and Fermi velocity", "method": {"name": "r²SCAN", "program": "The DFT code and BoltzTraP2 26.3.1", "known_error": "In our tests on 28 metals, its plasma frequencies missed the measured ones by 13% in the median and were mostly too high, most of all in the magnets Fe and FeSn, at 1.7 and 2.6 times the measured."}, "notes": ["BoltzTraP2 interpolated the bands from 1881 irreducible k-points. The sums over the Fermi surface are at 300 K, without spin–orbit coupling. The plasma frequency is Drude's, unscreened. All electrons are taken to have one mean free path λ, which isn't calculated. Correlations that make electrons heavier are left out."], "values": {"plasma_frequency_eV": 1.84, "rms_fermi_velocity_1e5_m_per_s": 3.9, "resistivity_times_mean_free_path_1e-16_ohm_m2": 59.1, "lowest_plasma_frequency_eV": 1.83, "highest_plasma_frequency_eV": 1.86, "resistivity_times_mean_free_path_along_best_axis_1e-16_ohm_m2": 56.6, "resistivity_times_mean_free_path_along_worst_axis_1e-16_ohm_m2": 60.4}, "structure": {"cell": {"a": 8.375, "c": 15.43}, "sites": [["Sr", "4c", 0, 0, 0], ["Sr", "16l", 0.1702, 0.6702, 0.136], ["Pd", "8h", 0.3808, 0.8808, 0], ["In", "4a", 0, 0, 0.25]], "relaxed_in": "r²SCAN", "starting_structure": "a calculated one from the Alexandria database"}, "ground_state": {"method": "r²SCAN", "program": "dft", "energy_above_hull_meV_per_atom": 0, "magnetic_order": "none"}, "notes_on_the_results": {"notes": ["The plasma frequency is 1.83 eV in the ab plane and 1.86 along c, with a root mean square of 1.84. On their own k-mesh, these sums have 0.29 states per eV and atom at the Fermi level.", "The resistivity times λ is 60.4 × 10⁻¹⁶ Ω m² in the ab plane and 56.6 along c, with a harmonic mean of 59.1."]}, "run_times": {"this_property": ["r²SCAN single point with band energies, 12 runs (16 atoms, 5×5×5 k-mesh): from 13 s (bands at 50 k-points) to 2.5 min (bands at 940 k-points) on 16 vCPUs (AMD EPYC), summing to 9.9 min.", "BoltzTraP2, band interpolation and Boltzmann transport, 6 runs (16 atoms, 7 bands): from 3 s (20 irreducible k-points) to 35 s (1,881 irreducible k-points) on 4 vCPUs (AMD EPYC), summing to 54 s.", "Together these used 2.7 vCPU-hours."]}}